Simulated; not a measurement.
{"material": "amorphous C₆₈H₃₂ at 2.707 g/cm³", "family": "covalent amorphous films", "design": {"base": "C", "second": "H", "second_percent": 32, "third": null, "third_percent": 0, "fourth": null, "fourth_percent": 0, "packing": 99}, "nominal_atomic_percent": {"C": 68.0, "H": 32.0}, "method": "One cell of this glass, which learned potentials quenched from the melt and DFT then relaxed. One cell's values scatter about the glass's. Springs hindered gas molecules from forming while it was hot, and where there is Si they also hinder any O from bonding to C or H. The density is an input. So fast a quench leaves far more dangling bonds than a real film has, and the composition may really crystallise or unmix. VASP then calculated the cells in r²SCAN+rVV10 at one k-point, without spin. A cell counts as relaxed if no force is over 0.15 eV/Å. A learned potential proposes how the ions follow a strain or a field, and directions in which it slides are pinned. That can leave one cell's modulus a fifth too high. The moduli are Voigt's averages, an upper bound. Neighbours are counted within 0.4 Å of the sum of their covalent radii but not across four-membered rings, and their means are over the atoms other than hydrogen. The mean bond length averages each kind of bond's median, and leaves out bonds to hydrogen. The formation energy is from the elements' crystals and molecules, whose runs had their own cutoff and k-meshes, with no correction. The electrons' responses are plain r²SCAN's. The spectrum is of independent electrons on a finer mesh, with the empty bands raised by HSE06's shift. The index is at 633 nm, from ε∞ in a finite field, with that spectrum's dispersion. A defect's absorption can pull a cell's index below √ε∞.", "check_against_measurements": {"summary": "Against measurements on deposited films, at their measured densities, this method's mean error, and its root-mean-square error in a change, were: Young's modulus 15% high and 31% (9 cases, and 4 with no value); index 31% high and 76% (10 cases, and 7 with no value); dielectric constant κ 4% low and 23% (13 cases, and 1 with no value). Over amorphous materials of all sorts, they were 1% high and 2% for 50 bond lengths, and 1% high and 13% for 53 coordination numbers. The index did no better than predicting no change. No formation energy or thermal conductivity was compared.", "properties": {"Young's modulus": {"bar": "missed, with an error in a change of 31%, against a bar of 22% and 143% for predicting no change", "least_change_taken_as_resolved": "37%"}, "dielectric constant κ": {"bar": "missed, with an error in a change of 23%, against a bar of 15% and 40% for predicting no change", "least_change_taken_as_resolved": "27%"}, "mean bond length": {"bar": "missed, with an error in a change of 2.7% among films, against a bar of 2% and 22% for predicting no change", "least_change_taken_as_resolved": "4%"}, "mean coordination number": {"bar": "missed, with an error in a change of 13% (15% among films), against a bar of 10% and 69% for predicting no change", "least_change_taken_as_resolved": "17%"}}, "failed": {"refractive index": "an error in a change of 76%, against a bar of 3.5% and 18% for predicting no change"}}, "atoms_in_the_cell": {"C": 89, "H": 42}, "density_g_per_cm3": 2.707, "youngs_modulus_gpa": 497.755, "mean_coordination": 3.73, "mean_bond_length_angstrom": 1.5, "formation_energy_ev_per_atom": 0.369, "pressure_gpa": 29.627, "bulk_modulus_gpa": 304.137, "shear_modulus_gpa": 202.796, "failures": [], "structure_from_the_learned_potential": {"cubic_cell_side_angstrom": 8.801, "positions_angstrom": {"C": [[5.557, 7.342, 7.382], [7.358, 5.279, 0.271], [5.778, 1.76, 1.488], [0.644, 5.077, 1.45], [0.063, 2.005, 4.0], [3.979, 5.547, 2.572], [8.433, 7.117, 1.776], [2.281, 3.776, 1.99], [8.122, 5.206, 7.988], [6.147, 7.874, 6.099], [1.184, 2.942, 4.037], [7.997, 4.028, 5.826], [3.154, 4.763, 1.628], [5.899, 2.246, 7.995], [3.628, 5.968, 6.382], [7.168, 7.955, 1.177], [6.723, 1.619, 0.255], [5.159, 0.408, 1.819], [2.957, 3.641, 5.632], [3.389, 3.859, 4.199], [4.279, 6.582, 7.412], [6.318, 4.244, 3.86], [1.552, 3.089, 5.502], [7.745, 0.14, 7.571], [0.928, 6.264, 4.17], [6.854, 0.137, 8.752], [4.521, 2.408, 1.024], [1.362, 5.935, 0.403], [1.243, 0.58, 8.299], [4.505, 0.982, 4.936], [7.565, 5.217, 6.652], [5.996, 4.689, 0.277], [5.39, 5.02, 4.663], [2.849, 4.237, 8.029], [3.657, 7.919, 3.246], [7.255, 7.195, 5.413], [7.189, 0.792, 3.068], [2.717, 4.859, 6.622], [4.56, 8.535, 0.615], [2.9, 5.346, 0.298], [0.781, 6.434, 5.747], [4.2, 0.541, 8.159], [8.71, 7.188, 3.413], [2.242, 3.479, 3.318], [8.077, 5.65, 1.511], [8.73, 0.833, 3.086], [0.779, 5.218, 7.997], [4.038, 3.293, 7.753], [6.834, 0.446, 6.41], [7.421, 7.258, 4.074], [3.95, 2.889, 6.365], [0.101, 2.431, 1.261], [4.853, 1.933, 5.953], [1.275, 5.244, 6.538], [3.996, 5.224, 4.051], [3.207, 0.203, 7.002], [1.174, 7.825, 6.134], [0.979, 0.082, 0.862], [3.955, 7.307, 0.938], [5.965, 1.618, 6.697], [4.447, 2.005, 8.439], [7.874, 3.002, 2.212], [5.482, 8.496, 8.295], [8.122, 2.187, 0.006], [7.713, 4.262, 4.353], [1.108, 3.624, 1.069], [6.416, 8.519, 2.332], [8.16, 6.401, 6.059], [3.73, 6.964, 2.278], [8.759, 1.211, 7.803], [0.599, 8.491, 3.754], [0.517, 1.04, 1.728], [6.653, 2.141, 2.629], [3.632, 6.319, 5.015], [8.47, 3.311, 3.536], [3.551, 8.79, 5.523], [1.442, 3.806, 8.392], [0.632, 4.044, 5.993], [1.89, 8.312, 7.38], [0.868, 8.698, 5.196], [3.606, 7.609, 4.633], [6.257, 7.385, 3.262], [3.832, 1.522, 3.75], [5.896, 2.85, 3.754], [3.896, 0.475, 2.705], [0.988, 7.375, 1.144], [4.41, 2.866, 3.562], [3.793, 6.409, 8.733], [5.562, 3.758, 7.957]], "H": [[6.217, 2.405, 4.677], [6.322, 4.671, 2.867], [6.085, 6.486, 2.686], [6.937, 0.683, 4.11], [8.026, 5.266, 4.168], [5.813, 5.959, 4.945], [3.069, 0.638, 2.007], [1.076, 5.322, 2.393], [1.06, 3.024, 7.773], [1.904, 6.578, 3.865], [7.481, 3.823, 1.677], [7.473, 0.639, 5.562], [0.123, 1.739, 6.876], [2.631, 0.417, 5.15], [6.542, 7.121, 0.872], [5.197, 4.477, 5.58], [6.514, 5.379, 6.644], [1.969, 1.389, 8.404], [3.62, 2.098, 1.515], [4.469, 3.478, 1.041], [2.777, 1.604, 3.965], [8.522, 1.781, 4.994], [5.358, 7.976, 5.411], [2.112, 7.461, 7.988], [7.499, 3.104, 6.161], [1.049, 0.905, 5.467], [5.924, 4.183, 1.226], [5.845, 4.152, 7.015], [1.523, 2.118, 5.994], [7.978, 3.142, 8.32], [6.29, 6.684, 7.846], [0.884, 5.211, 3.985], [5.253, 5.482, 0.356], [1.712, 7.256, 1.944], [1.598, 8.445, 3.313], [8.206, 7.969, 7.433], [5.006, 5.433, 2.226], [4.343, 3.242, 2.575], [7.555, 5.342, 2.388], [5.407, 0.528, 4.566], [2.863, 1.235, 6.872], [5.413, 7.505, 3.894]]}}, "structure_relaxed_by_dft": {"cubic_cell_side_angstrom": 8.801, "positions_angstrom": {"C": [[5.566, 7.341, 7.389], [7.363, 5.273, 0.278], [5.78, 1.762, 1.482], [0.653, 5.078, 1.456], [0.058, 1.972, 4.015], [3.969, 5.554, 2.569], [8.431, 7.11, 1.779], [2.275, 3.776, 1.984], [8.116, 5.209, 7.994], [6.155, 7.883, 6.111], [1.152, 2.952, 4.039], [7.957, 4.056, 5.831], [3.146, 4.774, 1.619], [5.893, 2.254, 8.001], [3.632, 5.966, 6.389], [7.159, 7.944, 1.179], [6.724, 1.611, 0.258], [5.151, 0.411, 1.818], [2.935, 3.64, 5.629], [3.376, 3.852, 4.194], [4.288, 6.579, 7.408], [6.305, 4.256, 3.849], [1.517, 3.095, 5.506], [7.758, 0.132, 7.578], [0.93, 6.236, 4.176], [6.862, 0.127, 8.757], [4.522, 2.416, 1.015], [1.37, 5.939, 0.401], [1.258, 0.585, 8.304], [4.52, 0.996, 4.917], [7.54, 5.247, 6.659], [5.994, 4.7, 0.296], [5.371, 5.018, 4.67], [2.847, 4.234, 8.023], [3.619, 7.927, 3.234], [7.255, 7.207, 5.406], [7.181, 0.786, 3.072], [2.705, 4.859, 6.618], [4.569, 8.537, 0.611], [2.901, 5.346, 0.286], [0.783, 6.439, 5.747], [4.221, 0.546, 8.151], [8.719, 7.178, 3.406], [2.226, 3.474, 3.306], [8.088, 5.645, 1.519], [8.723, 0.82, 3.083], [0.774, 5.199, 7.989], [4.052, 3.305, 7.75], [6.867, 0.447, 6.411], [7.418, 7.257, 4.07], [3.967, 2.896, 6.351], [0.108, 2.424, 1.267], [4.881, 1.962, 5.929], [1.265, 5.255, 6.544], [3.981, 5.222, 4.048], [3.221, 0.214, 7.002], [1.191, 7.833, 6.133], [0.983, 0.082, 0.866], [3.954, 7.306, 0.932], [6.039, 1.687, 6.655], [4.47, 2.009, 8.428], [7.88, 2.989, 2.226], [5.491, 8.494, 8.298], [8.123, 2.186, 0.006], [7.691, 4.264, 4.35], [1.112, 3.62, 1.066], [6.406, 8.513, 2.334], [8.164, 6.432, 6.083], [3.715, 6.972, 2.277], [8.767, 1.211, 7.807], [0.609, 8.479, 3.746], [0.52, 1.036, 1.731], [6.654, 2.142, 2.626], [3.64, 6.323, 5.013], [8.464, 3.288, 3.563], [3.574, 8.797, 5.521], [1.437, 3.801, 8.386], [0.589, 4.051, 6.007], [1.903, 8.322, 7.378], [0.894, 8.699, 5.181], [3.619, 7.61, 4.638], [6.239, 7.386, 3.268], [3.82, 1.527, 3.739], [5.888, 2.859, 3.742], [3.871, 0.486, 2.691], [0.993, 7.374, 1.141], [4.402, 2.874, 3.555], [3.803, 6.408, 8.733], [5.567, 3.775, 7.971]], "H": [[6.22, 2.419, 4.662], [6.291, 4.698, 2.858], [6.068, 6.475, 2.707], [6.937, 0.674, 4.116], [8.049, 5.247, 4.15], [5.792, 5.956, 4.962], [3.055, 0.662, 1.988], [1.079, 5.306, 2.408], [1.075, 2.992, 7.79], [1.915, 6.526, 3.861], [7.51, 3.834, 1.71], [7.527, 0.613, 5.57], [0.127, 1.734, 6.873], [2.651, 0.407, 5.149], [6.542, 7.106, 0.867], [5.176, 4.46, 5.58], [6.49, 5.431, 6.655], [1.987, 1.39, 8.424], [3.609, 2.12, 1.494], [4.469, 3.484, 1.045], [2.768, 1.616, 3.974], [8.522, 1.741, 5.01], [5.353, 7.994, 5.439], [2.113, 7.464, 7.986], [7.39, 3.111, 6.17], [1.135, 0.907, 5.419], [5.935, 4.175, 1.238], [5.878, 4.151, 7.03], [1.499, 2.127, 6.006], [7.976, 3.141, 8.321], [6.288, 6.682, 7.868], [0.874, 5.174, 4.02], [5.251, 5.489, 0.389], [1.719, 7.265, 1.942], [1.615, 8.447, 3.295], [8.22, 7.955, 7.43], [4.999, 5.411, 2.231], [4.331, 3.26, 2.574], [7.568, 5.334, 2.396], [5.419, 0.54, 4.544], [2.88, 1.244, 6.858], [5.411, 7.514, 3.917]]}}, "run_times": ["melt and quenches on learned NEPs in LAMMPS, and an anneal on PET-MAD-S 1.6, 6 runs (131 to 132 atoms): 5,008 to 8,977 s each on 4 vCPUs (AMD EPYC, Intel Xeon).", "r²SCAN+rVV10 relaxation in VASP, 5 runs (131 atoms): 333 to 1,880 s each on 16 vCPUs (AMD EPYC, Intel Xeon).", "r²SCAN response to a field in VASP, with no result, 2 runs: 179 to 493 s each on 16 vCPUs (AMD EPYC, Intel Xeon).", "r²SCAN+rVV10 elastic constants in VASP, 4 runs (131 atoms): 467 to 3,238 s each on 16 vCPUs (AMD EPYC, Intel Xeon).", "HSE06 levels in VASP, 4 runs (131 atoms): 51 to 406 s each on 16 vCPUs (AMD EPYC, Intel Xeon).", "r²SCAN optical spectrum in VASP, 4 runs (131 atoms): 209 to 1,158 s each on 16 vCPUs (AMD EPYC, Intel Xeon).", "r²SCAN response to a field in VASP, 2 runs (131 atoms): 570 to 718 s each on 16 vCPUs (AMD EPYC, Intel Xeon).", "r²SCAN+rVV10 force constants in VASP, with no result: 475 s on 16 vCPUs (AMD EPYC).", "r²SCAN+rVV10 elastic constants in VASP, with no result: 728 s on 16 vCPUs (AMD EPYC).", "r²SCAN+rVV10 force constants in VASP (131 atoms): 449 s on 16 vCPUs (Intel Xeon)."]}